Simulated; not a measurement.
{"formula": "BaSb2O6", "space_group": "P-31m", "property": "point defect", "of": {"defect": "O vacancy"}, "method": {"name": "DD-RSH-CAM supercell at one k-point, with the atoms held where r²SCAN left them after a search in PBEsol, and corrected for its size", "program": "Our DFT code for the hybrid's energies, with VASP 6.6.1 for the search and the defect's orbitals, our DFT code for the band gap and the permittivities, and pydefect 0.10.1 for the correction", "known_error": "Seven anion vacancies' levels were 0.2 eV from measured ones on average. Those checks against measurement, and any on this hybrid's levels in the notes, took its energies from VASP, and weren't repeated with our DFT code's, which are used here."}, "notes": ["Charges from +2 to −2 were calculated, in a supercell of 72 atoms whose images lie 10.6 Å apart. There, at one mean-value k-point, away from Γ, VASP relaxed eleven defect structures with PBEsol, and then, with r²SCAN, the best at each charge that the defect held. A relaxation stops, often at its first step in the second functional, once it is predicted to gain under 4 meV more in the first or 8 meV in the second, and that gain is counted. One that runs out of steps may have up to 50 meV left. The size correction (after Kumagai and Oba) uses a static permittivity of 7.7 to 10.1 by axis.", "The remaining notes are on the crystal's structure and ground state.", "The gap in r²SCAN is typically 20 to 30% too narrow, by our tests."], "caution": "Some of these results are doubtful; see the notes after them.", "structure": {"cell": {"a": 5.323, "c": 5.808}, "sites": [["Ba", "1a", 0, 0, 0], ["Sb", "2d", "1/3", "2/3", 0.5], ["O", "6k", 0.3851, 0, 0.6928]], "relaxed_in": "r²SCAN", "starting_structure": "a measured one from the Crystallography Open Database"}, "values": {"host_band_gap_eV": 6.8, "stable_charges": [2, 0, -1, -2], "further_charges_may_be_stable": true, "transition_levels": [{"charges": "+2/0", "above_valence_band_eV": 4.3, "below_conduction_band_eV": 2.5}, {"charges": "0/-1", "above_valence_band_eV": 6.03, "below_conduction_band_eV": 0.76}, {"charges": "-1/-2", "above_valence_band_eV": 6.25, "below_conduction_band_eV": 0.55}]}, "ground_state": {"method": "r²SCAN", "program": "our DFT code", "energy_above_hull_meV_per_atom": 0, "magnetic_order": "none"}, "notes_on_the_results": {"notes": ["VASP then ran DD-RSH-CAM on five of the defect's structures and on the perfect cell, with the atoms held. Those are the states that were stable in r²SCAN or might become so, and the hybrid hasn't tested any other charge. The valence-band top is the perfect cell's highest level, moved by r²SCAN's step from its k-point to the true top, and the gap of 6.8 eV is DD-RSH-CAM's by our DFT code. These values leave out spin–orbit coupling, which hardly changes the ground state's gap. DD-RSH-CAM's share of exact exchange falls from 100% at short range to 31% at long range, which is the inverse of the crystal's electronic permittivity, and is half way between at 0.3 Å. Our DFT code then ran each of VASP's DD-RSH-CAM supercells again, with its own PAW files, starting from VASP's spins, and sought no other spin. The hybrid's energies and forces, the potentials for its size corrections and the perfect cell's levels are all our DFT code's. VASP's runs give only the shapes and heights of the defect's orbitals, which decide whether a state counts, and the atoms' shares of the spin.", "As the Fermi level rises through the gap, the defect's charge goes from +2 to 0, then −1, then −2. (+2/0) lies 4.30 eV above the valence-band top and 2.50 eV below the conduction-band bottom. It takes more than one electron at once, but there the charge +1 lies 0.07 eV higher, so near that a negative U isn't shown. (0/−1) lies 6.03 eV above the valence-band top and 0.76 eV below the conduction-band bottom. (−1/−2) lies 6.25 eV above the valence-band top and 0.55 eV below the conduction-band bottom.", "Counting from the valence-band top, the study from r²SCAN's energies, in HSE06's gap of 4.8 eV, has (+2/+1) at 2.55 eV; (+1/0) at 2.67 eV; (0/−1) at 4.45 eV; (−1/−2) at 4.68 eV. That puts (+2/+1) 2.27 eV, (+1/0) 2.16 eV, (0/−1) 0.38 eV and (−1/−2) 0.14 eV below HSE06's conduction-band bottom.", "At a charge of +2, its 2 nearest Sb (at first 2.00 Å away) move about 0.3 Å outwards. At a charge of 0, its 2 nearest Sb (at first 2.00 Å away) move about 0.05 Å inwards. At a charge of −1, with one unpaired electron and 73% of the atoms' spin on two Sb and three O, its 2 nearest Sb (at first 2.00 Å away) move about 0.1 Å inwards. At a charge of −2, its 2 nearest Sb (at first 2.00 Å away) move about 0.1 Å inwards.", "At a charge of −2, DD-RSH-CAM leaves a force of 1.1 eV/Å, net of any in the perfect cell, on an atom, so that state might gain up to some tenths of an eV by relaxing.", "The charge −1 is stable by only 0.11 eV, which is within this method's error, so it may not be stable at all. In our tests on nine oxides of Zn, Cd or main-group metals, DD-RSH-CAM's gap was always wider than the measured one, by 0.7 eV on average. So this gap may be too wide, and levels may lie nearer one edge or both than is given.", "The remaining notes are on the crystal's structure and ground state.", "Learned potentials relaxed some other structures of this formula and put them higher, and DFT didn't calculate them, so one may still be lower."]}, "run_times": {"this_property": ["Our DFT code, r²SCAN DFPT permittivity and Born charges with their ground state (9 atoms, 81 k-points, further k-points of its own for the field's response): 17 s on 4 vCPUs (AMD EPYC).", "Our DFT code, RPA@r²SCAN dielectric matrix at one q-point with its ground state (9 atoms, 3 k-points, 1,279 empty bands, 150 eV screening cutoff): 12 s on 16 vCPUs (AMD EPYC).", "Our DFT code, DD-RSH-CAM single point (9 atoms, 4×4×4 k-mesh): 19 s on 16 vCPUs (AMD EPYC).", "Our DFT code, DD-RSH-CAM's screened stand-in single point with band energies (9 atoms, 4×4×4 k-mesh, bands at 2 k-points): 26 s on 16 vCPUs (AMD EPYC).", "Our DFT code, r²SCAN single point (9 atoms, 81 k-points): 6 s on 4 vCPUs (AMD EPYC).", "Our DFT code, HSE06 single point with band energies (9 atoms, 4×4×4 k-mesh, bands at 2 k-points): 26 s on 16 vCPUs (AMD EPYC).", "Our DFT code, r²SCAN single point with band energies (9 atoms, 180 k-points, bands at 4 k-points): 10 s on 4 vCPUs (AMD EPYC).", "Our DFT code, r²SCAN DFPT Γ-point phonons, permittivity and Born charges with their ground state (9 atoms, 81 k-points, further k-points of its own for the field's response): 18 s on 16 vCPUs (AMD EPYC).", "pydefect, finite-size charge corrections, 21 runs: 2 to 4 s each on 4 vCPUs, summing to 54 s.", "Our DFT code, DD-RSH-CAM single point of a supercell, 6 runs (1 k-point): from 4.2 min (72 atoms) to 23 min (71 atoms, spin-polarised) on 4 vCPUs (Intel Xeon), summing to 63 min.", "Its runs, timed or not, include those on the perfect crystal, and the semilocal search for the defect's structures."]}}